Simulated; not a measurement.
{"formula": "Na3PdIn3O8", "space_group": "R-3m", "property": "relaxed structure and formation energy", "method": {"name": "r²SCAN", "program": "dft", "known_error": "On oxides and halides in our tests, it missed measured formation enthalpies by 0.07 eV per atom and volumes by 1% on average. Its competing phases and elements may have used any of our builds. Put on one zero, their energies agreed within 0.13 meV per atom in nine of ten, but about one magnetic run in fifty ended in another state."}, "notes": ["A learned potential took the relaxation's first steps, and DFT finished it. No distortion of lower symmetry was looked for, except any that an order of spins or orbitals brings, so the crystal may be unstable against one.", "The hull is built from a list of measured and predicted phases of these elements, in the same method. Most of those were relaxed by a learned potential and then loosely by DFT, which in a few left the potential's cell as it was.", "In our tests the cohesive energies of 22 transition metals missed by 0.4 eV per atom on average, and a compound carries its elements' errors in proportion.", "A label such as O1 counts that element's sites, in the structure's order.", "The formation energy is relative to bcc Na, fcc Pd (ferromagnetic in r²SCAN, unlike the real metal; the moments lower that metal by about 10 meV per Pd atom), tetragonal In and O₂ molecules.", "Our list of phases has no other structure of this formula, so none was compared.", "The gap of an oxide of Zn, Cd, In or tetravalent Sn in r²SCAN is often half the real one."], "structure": {"cell": {"a": 6.4, "c": 16.287}, "sites": [["Na", "9d", 0.5, 0, 0.5], ["Pd", "3a", 0, 0, 0], ["In", "9e", 0.5, 0, 0], ["O", "6c", 0, 0, 0.2624], ["O", "18h", 0.1547, 0.8453, 0.0668]], "relaxed_in": "r²SCAN", "before_relaxation": {"source": "a calculated one from the Alexandria database", "space_group": "R-3m", "cell": {"a": 6.489, "c": 16.605}, "sites": [["Na", "9d", 0.5, 0, 0.5], ["Pd", "3a", 0, 0, 0], ["In", "9e", 0.5, 0, 0], ["O", "6c", 0, 0, 0.2625], ["O", "18h", 0.1549, 0.8451, 0.0666]]}}, "values": {"formation_energy_eV_per_atom": -1.628, "energy_above_hull_meV_per_atom": 0, "cohesive_energy_eV_per_atom": 4.11, "band_gap_eV": 2.08, "gap_is_direct": false, "least_direct_gap_eV": 2.49, "density_g_per_cm3": 5.59, "volume_Å3_per_atom": 12.84, "magnetic_order": "none", "dimensions_of_bonding": 3, "is_polar": false, "nearest_neighbours_Å": {"Pd–O": 2.03, "In–O": 2.18, "Na–O": 2.42}, "neighbours": {"Na": "6 O at 2.42 Å [NaO₆ octahedron, angles 76 to 104°]", "Pd": "6 O at 2.03 Å [PdO₆ octahedron, angles 86 to 94°]", "In": "6 O (2 at 2.18 and 4 at 2.20 Å) [InO₆ octahedron, angles 78 to 102°]", "O1": "3 In at 2.18 Å and 3 Na at 2.42 Å", "O2": "1 Pd at 2.03 Å, 2 In at 2.20 Å and 2 Na at 2.42 Å"}, "shortest_distances_of_other_pairs_Å": {"Na–Na": 3.2, "Pd–In": 3.2, "In–In": 3.2, "Na–Pd": 3.28, "Na–In": 3.28}, "lowest_mixture_of_other_formulas": [{"formula": "NaInO2", "space_group": "R-3m", "share_of_atoms": 0.622, "formation_energy_eV_per_atom": -1.88, "structure_is_from": "the Materials Project"}, {"formula": "Pd2In2O7", "space_group": "Fd-3m", "share_of_atoms": 0.244, "formation_energy_eV_per_atom": -1.183, "structure_is_from": "Alexandria"}, {"formula": "Na2PdO3", "space_group": "Fddd", "share_of_atoms": 0.133, "formation_energy_eV_per_atom": -1.252, "structure_is_by_analogy": true}], "energy_above_that_mixture_meV_per_atom": -2}, "notes_on_the_results": {"notes": ["Through its 6 O, Na shares edges with 4 Na, 2 Pd and 4 In, and corners with 6 In. Through its 6 O, Pd shares edges with 6 Na and 6 In. Through its 6 O, In shares edges with 4 Na, 2 Pd and 4 In, and corners with 6 Na.", "The relaxed crystal is itself among the listed phases, one from Alexandria.", "No moments survive from a start with parallel spins.", "The band gap is indirect, from Γ to the zone-boundary point k = (0, 0.5, 1). The least direct gap lies at a point near k = (0.07, 0.4, 0.94). Here k is in the reciprocal axes of the conventional cell."]}, "run_times": {"relaxation_and_ground_state": ["The learned potential PET-MAD, first guess at the structure, which DFT may not use (15 atoms): 12 s on 4 vCPUs (AMD EPYC).", "r²SCAN single point, 2 runs (15 atoms): 10 s (4×4×4 k-mesh, spin-polarised) and 12 s (6×6×6 k-mesh) on 4 vCPUs.", "r²SCAN relaxation (15 atoms, 4×4×4 k-mesh, 5 steps): 12 s on 4 vCPUs (AMD EPYC).", "r²SCAN single point with band energies, 4 runs (15 atoms, 4×4×4 k-mesh): from 10 s (bands at 15 k-points) to 24 s (bands at 50 k-points) on 4 vCPUs, summing to 63 s.", "Together these used 7.3 vCPU-minutes."]}}